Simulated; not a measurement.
{"formula": "C9H16O5Si2", "space_group": "C2/c", "property": "band gap", "method": {"name": "HSE06, without phonons or spin–orbit coupling, but for the values that name the coupling", "program": "dft", "known_error": "In our tests on crystals of molecules or rare-gas atoms, HSE06's gap was 2 to 4.6 eV narrower than our G₀W₀'s and 3.8 narrower than one measured band gap, though 0.3 above one edge of absorption."}, "notes": ["HSE06's band edges were sought on its k-mesh, at points where the ground state's bands lie at or near their edges, and where its own levels pointed to a narrower gap. So a place that symmetry doesn't fix is usually taken from those bands, and is only rough.", "Coordinates of k are in the reciprocal axes of the conventional cell."], "structure": {"cell": {"a": 9.901, "b": 7.649, "c": 14.864, "beta": 103.91}, "sites": [["H", "8f", 0.0666, 0.0759, 0.4441], ["H", "8f", 0.0463, 0.4474, 0.4355], ["H", "8f", 0.0729, 0.3129, 0.222], ["H", "8f", 0.1059, 0.0908, 0.1221], ["H", "8f", 0.1892, 0.429, 0.9984], ["H", "8f", 0.2064, 0.4382, 0.4036], ["H", "8f", 0.2337, 0.0174, 0.2476], ["H", "8f", 0.267, 0.092, 0.3634], ["Si", "8f", 0.0799, 0.2876, 0.852], ["C", "4e", 0, 0.2374, 0.25], ["C", "8f", 0.0065, 0.0264, 0.1182], ["C", "8f", 0.0495, 0.0688, 0.2983], ["C", "8f", 0.1363, 0.4748, 0.9293], ["C", "8f", 0.1983, 0.0094, 0.3116], ["O", "4e", 0, 0.6399, 0.25], ["O", "8f", 0.0252, 0.1585, 0.6081], ["O", "8f", 0.2153, 0.168, 0.845]], "relaxed_in": "r²SCAN+rVV10", "starting_structure": "a measured one from the Crystallography Open Database"}, "values": {"band_gap_eV": 7.44, "gap_type": "indirect, but nearly direct", "valence_top_at": "near k = (0, 0.57, 0)", "conduction_bottom_at": "near k = (0, 0.42, 0)", "least_direct_gap_eV": 7.46, "least_direct_gap_at": "near k = (0, 0.42, 0)", "band_gap_with_spin_orbit_eV": 7.44}, "ground_state": {"method": "r²SCAN+rVV10", "program": "dft", "energy_above_hull_meV_per_atom": 229, "band_gap_eV": 6.35, "magnetic_order": "none"}, "notes_on_the_results": {"notes": ["At their nearest, the two edges' k-points lie 0.12 Å⁻¹ apart.", "Spin–orbit coupling doesn't change the gap in r²SCAN on this structure, and so is taken not to change HSE06's.", "The remaining notes are on the crystal's structure and ground state.", "Its volume ends 9% smaller than in the measured structure from which it began. The calculation leaves out thermal and zero-point expansion."]}, "run_times": {"this_property": ["HSE06 single point with band energies (64 atoms, 9 k-points, bands at 7 k-points): 25 s on 16 vCPUs (AMD EPYC).", "r²SCAN single point, 2 runs (64 atoms): 6 s (24 k-points) and 10 s (75 k-points) on 16 vCPUs (AMD EPYC).", "r²SCAN single point with band energies, 3 runs (64 atoms, 24 k-points): from 10 s (bands at 23 k-points) to 15 s (bands at 38 k-points) on 16 vCPUs (AMD EPYC), summing to 39 s.", "r²SCAN+SOC single point with band energies (64 atoms, 24 k-points, with a search for the band edges over many further k-points): 28 s on 16 vCPUs (AMD EPYC).", "Together these used 29 vCPU-minutes.", "Of these, the runs added for a study of the band edges with spin–orbit coupling (methods run: r²SCAN, r²SCAN+SOC) used 22 vCPU-minutes.", "A calculation may also rest on runs that weren't added for it."]}}